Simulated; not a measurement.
{"subject": "Segregation of La to the coincidence interface of Cu(111) with bcc Ta(110)", "series": ["Guests at the coincidence interface of Cu(111) with bcc Ta(110), in which the guest changes", "La at the interfaces of Cu (fcc), in which the other material or the faces that meet changes"], "method": "Plane-wave PAW r²SCAN, at a cutoff of 450 eV, with no spin–orbit coupling, zero-point energy or entropy. The periodic cell has 138 sites and one guest for every 0.78 nm² of the interface, 8.8 Å from its images. Its size is fixed, and its second interface, whose atoms are held, is 14.7 Å away across the Cu. The learned potential PET-MAD proposed forms at the interface from 43 starts. r²SCAN relaxed 8 of those forms, mostly the likeliest to be lowest. The perfect crystal, in a cell of 108 sites, was searched likewise. The starts had the guest both on sites and in holes, and an atom that it replaces goes to the perfect crystal. A guest beside a vacancy wasn't tried, and a large one may lie lower there. Nor was it tried on the sites of the Ta or inside that, where it may lie lower. Relaxations ran to 0.015 eV/Å, looser than the program's default, on 5 k-points with a Gaussian smearing of 0.25 eV. Each energy is a single point on 31 k-points, at a smearing of 0.15 eV, with a search for lower electronic states, extrapolated to no smearing. In those the program solves a few k-points and interpolates to the rest, which isn't its default, and the search's trials take a coarser mesh. The other cells' meshes are about as dense. The other methods are such single points on r²SCAN's lowest structures, scaled to their own volume of Cu: PBEsol (360 eV, lengths × 0.9964) and RPBE (360 eV, lengths × 1.0269). Neighbours are an element's atoms up to 1.25 times as far as its nearest. A segregation energy is a form's energy less that of the guest's lowest form in the perfect crystal, so a negative one means that the interface binds it. Whether the guest would dissolve or precipitate isn't tested.", "known_errors": "In our tests on 6 cases at interfaces, twice the area moved the lowest segregation energy by 0.04 eV on average (8% of the mean size, and at most 0.11 eV), and the change in the work of separation by 0.07 eV on average (8% of the mean size, and at most 0.18 eV). Harder searches on other potentials found a form over 0.05 eV lower, in the bulk or at the interface, in none of 20 random cases, and on the faces in 4 of 20. None of those tests had a compound wire or SiO2. ", "lab_check": "Too few measurements could be compared to pass or fail our segregation energies at interfaces. Against the only one, a loosely measured enthalpy at Al's interface with Al₂O₃, r²SCAN bound the guest too weakly, by 57% of the measured size.", "clean_interface": {"method": "r²SCAN", "surface_cells_of_wire_and_partner": [14, 10], "angle_between_their_shortest_lattice_vectors_deg": 10.2, "wire_strain_percent": 0, "partner_principal_strains_percent": [3.1, -2.7], "wire_thickness_A": 14.7, "partner_thickness_A": 9.2, "wire_atoms_in_a_full_layer": 14, "wire_atoms_added_at_the_interface": 0, "wires_outer_layers": [{"atoms": 14, "spacing_from_the_partners_first_layer_A": 2.31}], "pairs_across_the_interface": {"Cu-Ta": {"shortest_A": 2.53, "within_3.62_A": {"pairs_per_nm2": 58.1, "mean_A": 2.99}}}, "work_of_separation_J_m2": 3.49, "work_of_parting_one_layer_within_the_wire_J_m2": 3.08, "found_by": "learned potentials' searches over translations and the number of the wire's atoms, with the lowest forms relaxed in r²SCAN. The orientation and termination were chosen, and the interface was kept sharp."}, "in_the_perfect_crystal": [{"form": "in place of Cu", "r²SCAN": {"site_without_the_guest": {"neighbours": "12 Cu at a mean 2.53 Å", "Voronoi_volume_A3": 11.4}, "guest_to_neighbours_A": {"Cu": [2.72, 2.72, 2.72, 2.72, 2.72, 2.72, 2.72, 2.72, 2.72, 2.72, 2.72, 2.72]}, "guest_Voronoi_volume_A3": 14.3, "largest_move_of_the_host_A": 0.2, "guest_Bader_charge_e": 1.11}}], "at_the_interface": [{"form": "in place of Cu, 3.1 Å from the plane", "such_places_per_nm2": 1.29, "r²SCAN": {"site_without_the_guest": {"neighbours": "12 Cu at a mean 2.56 Å", "Voronoi_volume_A3": 11.8}, "guest_to_neighbours_A": {"Cu": [2.68, 2.69, 2.72, 2.73, 2.73, 2.75, 2.75, 2.81, 2.81, 2.9, 2.91, 2.96]}, "guest_Voronoi_volume_A3": 15.2, "largest_move_of_the_host_A": 0.43, "guest_Bader_charge_e": 1.17, "segregation_energy_eV": -0.72}}, {"form": "in place of Cu, 3.2 Å from the plane", "such_places_per_nm2": 1.29, "r²SCAN": {"site_without_the_guest": {"neighbours": "12 Cu at a mean 2.56 Å", "Voronoi_volume_A3": 11.8}, "guest_to_neighbours_A": {"Cu": [2.7, 2.72, 2.72, 2.72, 2.73, 2.74, 2.75, 2.77, 2.82, 2.91, 2.91, 2.94, 3.33]}, "guest_Voronoi_volume_A3": 15.1, "largest_move_of_the_host_A": 0.57, "guest_Bader_charge_e": 1.17, "segregation_energy_eV": -0.7}}, {"form": "in place of Cu, 3.2 Å from the plane", "such_places_per_nm2": 1.29, "r²SCAN": {"site_without_the_guest": {"neighbours": "12 Cu at a mean 2.54 Å", "Voronoi_volume_A3": 11.6}, "guest_off_that_site_A": 0.33, "guest_to_neighbours_A": {"Cu": [2.67, 2.67, 2.71, 2.72, 2.72, 2.73, 2.76, 2.8, 2.85, 2.88, 2.89, 2.94]}, "guest_Voronoi_volume_A3": 15.0, "largest_move_of_the_host_A": 0.63, "guest_Bader_charge_e": 1.16, "segregation_energy_eV": -0.54}}, {"form": "in place of Cu, 3.2 Å from the plane", "such_places_per_nm2": 1.29, "r²SCAN": {"site_without_the_guest": {"neighbours": "12 Cu at a mean 2.55 Å", "Voronoi_volume_A3": 11.6}, "guest_off_that_site_A": 0.39, "guest_to_neighbours_A": {"Cu": [2.71, 2.72, 2.72, 2.72, 2.72, 2.73, 2.74, 2.75, 2.85, 2.89, 2.89, 2.9, 3.32, 3.36]}, "guest_Voronoi_volume_A3": 15.0, "largest_move_of_the_host_A": 0.74, "guest_Bader_charge_e": 1.16, "segregation_energy_eV": -0.48}}, {"form": "in place of Cu, 3.2 Å from the plane", "such_places_per_nm2": 1.29, "r²SCAN": {"site_without_the_guest": {"neighbours": "12 Cu at a mean 2.54 Å", "Voronoi_volume_A3": 11.6}, "guest_to_neighbours_A": {"Cu": [2.67, 2.68, 2.69, 2.7, 2.72, 2.75, 2.78, 2.8, 2.81, 2.83, 2.84, 2.87, 3.29]}, "guest_Voronoi_volume_A3": 14.8, "largest_move_of_the_host_A": 0.44, "guest_Bader_charge_e": 1.14, "segregation_energy_eV": -0.39}}, {"form": "in place of Cu, 3.2 Å from the plane", "such_places_per_nm2": 1.29, "r²SCAN": {"site_without_the_guest": {"neighbours": "12 Cu at a mean 2.54 Å", "Voronoi_volume_A3": 11.6}, "guest_to_neighbours_A": {"Cu": [2.68, 2.69, 2.7, 2.7, 2.71, 2.73, 2.74, 2.78, 2.8, 2.8, 2.83, 2.84]}, "guest_Voronoi_volume_A3": 14.7, "largest_move_of_the_host_A": 0.4, "guest_Bader_charge_e": 1.12, "segregation_energy_eV": -0.3}}, {"form": "in place of Cu, 1.0 Å from the plane (the roomiest site)", "such_places_per_nm2": 1.29, "r²SCAN": {"site_without_the_guest": {"neighbours": "9 Cu at a mean 2.60 Å and 4 Ta at a mean 2.98 Å", "Voronoi_volume_A3": 13.2}, "guest_off_that_site_A": 0.33, "guest_to_neighbours_A": {"Cu": [2.64, 2.71, 2.72, 2.72, 2.77, 2.8, 2.81, 2.81, 2.91], "Ta": [2.85, 3.35, 3.36, 3.43]}, "guest_Voronoi_volume_A3": 16.1, "largest_move_of_the_host_A": 0.45, "guest_Bader_charge_e": 1.0, "segregation_energy_eV": -0.17}}, {"form": "in place of Cu, 3.4 Å from the plane (the tightest site)", "such_places_per_nm2": 1.29, "r²SCAN": {"site_without_the_guest": {"neighbours": "12 Cu at a mean 2.52 Å", "Voronoi_volume_A3": 11.2}, "guest_to_neighbours_A": {"Cu": [2.67, 2.69, 2.69, 2.69, 2.7, 2.7, 2.71, 2.73, 2.74, 2.75, 2.75, 2.79]}, "guest_Voronoi_volume_A3": 14.2, "largest_move_of_the_host_A": 0.6, "guest_Bader_charge_e": 1.08, "segregation_energy_eV": 0.2}}], "lowest_form": {"segregation_energy_eV": {"r²SCAN": -0.72, "PBEsol": -0.73, "RPBE": -0.92}, "agreement": "The methods agree on the sign. In r²SCAN, PBEsol and RPBE the interface binds the guest. They span 0.20 eV, or 22% of the largest."}, "cohesion": {"method": "The cell is parted between its two materials by 13 Å of vacuum, with a dipole correction, and relaxed. The change in the work of separation is the guest's energy on the faces less that in its lowest form at the interface (Rice and Wang's measure), so a positive one strengthens it and a negative one embrittles it. This is ideal brittle parting, with no plasticity, and it matters only as far as the guest gathers there. r²SCAN relaxed 5 of the potential's forms on the faces. The two materials stay joined at the cell's second interface.", "lab_check": "This sort missed its lab check, of the sign of a guest's effect on adhesion. With the guest in the lowest form that counted on either face, r²SCAN (in some cases r²SCAN+rVV10) had the right sign in 12 of 13 cases where it lowers a measured adhesion, and in 6 of 11 where it raises one (3 of 11 before we found values on oxides' faces unsound, and stopped counting them). With the guest kept on the wire's face those were 9 of 13 and 9 of 11. Most of the measurements are loose, and a bare face can be far more reactive than a real one.", "doubts": ["Some of these results are doubtful; see the notes after them."], "with_the_guest_on_the_face_of_the_wire": {"form": "in place of Cu, 1.2 Å beyond the outermost plane of the face of Cu", "r²SCAN": {"site_without_the_guest": {"neighbours": "9 Cu at a mean 2.52 Å"}, "guest_off_that_site_A": 1.22, "guest_to_neighbours_A": {"Cu": [2.87, 2.87, 2.87, 2.87, 2.88, 2.88, 3.5, 3.5, 3.51]}, "largest_move_of_the_host_A": 0.11, "guest_Bader_charge_e": 1.43, "change_in_work_function_eV": -1.42, "segregation_energy_eV": -3.28}, "change_in_work_of_separation_eV_per_guest": {"r²SCAN": -2.55, "PBEsol": -2.33, "RPBE": -1.53}, "at_this_coverage": {"r²SCAN": {"J_m2": -0.53, "percent_of_the_clean_work": -15.1}}, "agreement": "The methods agree on the sign. In r²SCAN, PBEsol and RPBE it lowers the work of separation of the interface. They span 1.02 eV, or 40% of the largest."}, "with_the_guest_on_the_face_of_the_other_material": {"form": "added, 2.5 Å beyond the outermost plane of the face of Ta", "r²SCAN": {"guest_to_neighbours_A": {"Ta": [2.8, 3.32, 3.41, 3.45]}, "largest_move_of_the_host_A": 0.1, "guest_Bader_charge_e": 0.95, "change_in_work_function_eV": -1.83, "segregation_energy_eV": -3.02}, "change_in_work_of_separation_eV_per_guest": {"r²SCAN": -2.3, "PBEsol": -1.89}, "at_this_coverage": {"r²SCAN": {"J_m2": -0.48, "percent_of_the_clean_work": -13.6}}}, "notes_on_the_results": {"doubts": ["The clean Cu parts more easily within itself, so this isn't where the joint would break, and its own atoms may also gain by staying on the other face."]}}, "structure": {"about": "The lowest form at the interface, relaxed in r²SCAN, in Å, from the guest outwards. The interface is normal to z.", "cell": [[7.585, 4.379, 0.0], [-2.528, 8.758, 0.0], [0.913, 1.747, 23.986]], "atoms": "La 0.00 0.00 0.00; Cu 1.39 2.26 -0.43; Cu -0.33 1.39 2.28; Cu -1.37 -2.33 -0.27; Cu -1.40 2.27 -0.57; Cu 2.71 -0.05 -0.30; Cu 1.38 -2.34 -0.41; Cu -2.72 -0.04 -0.41; Cu -1.56 -1.00 2.11; Cu 1.68 -0.83 2.10; Cu 1.28 0.73 -2.50; Cu -0.03 -1.52 -2.48; Cu -1.32 0.73 -2.54; Cu -2.61 1.45 1.57; Cu 0.22 -2.86 1.80; Cu 2.54 1.43 1.82; Cu 2.49 -1.45 -2.45; Cu -2.53 -1.47 -2.41; Cu 0.00 2.88 -2.54; Cu 1.13 3.43 1.77; Cu -1.25 3.59 1.43; Ta 0.07 -0.87 4.14; Cu 0.03 4.28 -0.53; Cu -0.02 -4.32 -0.46; Cu -3.93 -0.75 1.75; Cu 2.68 -3.11 1.54; Cu -3.79 -2.23 -0.31; Cu -3.83 2.20 -0.44; Cu -2.57 -3.14 1.83; Cu 4.01 -0.94 1.69; Cu 3.83 -2.24 -0.48; Cu 3.77 0.73 -2.43; Cu -1.30 -3.65 -2.48; Cu 2.54 2.93 -2.48; Cu -3.82 0.74 -2.49; Cu 1.26 -3.67 -2.53; Cu -2.58 2.94 -2.56; Ta 1.21 1.76 4.19; Cu 1.21 -0.74 -4.51; Ta -2.26 0.83 4.08; Cu -1.31 -0.74 -4.52; Cu -0.03 1.46 -4.57; Cu 2.47 4.40 -0.39; Cu -2.48 -4.46 -0.40; Ta 3.39 -0.01 4.09; Ta 2.31 -2.64 4.05; Cu 2.50 1.48 -4.53; Cu -0.04 -2.94 -4.55; Ta -1.21 3.48 3.98; Ta -0.98 -3.48 4.06; Cu -2.57 1.49 -4.59; Cu -1.10 -5.08 1.72; Ta -3.27 -1.78 4.13; Cu 1.26 5.11 -2.53; Cu 3.74 -0.72 -4.52; Cu -2.58 -2.92 -4.49; Cu 2.51 -2.91 -4.55; Cu -3.82 -0.71 -4.52; Cu 1.25 3.66 -4.58; Cu -1.28 3.66 -4.59; Ta 2.09 4.40 4.05; Cu 2.56 5.73 1.70; Ta -0.55 1.31 6.38; Cu -0.06 0.00 -6.58; Ta -4.48 2.64 4.02; Ta 1.73 -0.46 6.39; Ta -1.57 -1.32 6.40; Cu -2.55 -5.83 -2.52; Cu -1.30 -5.09 -4.58; Cu 2.46 0.00 -6.53; Cu -5.07 1.48 -4.58; Cu -1.32 -2.19 -6.54; Cu 1.22 -2.19 -6.57; Cu -2.58 0.04 -6.57; Ta 0.70 -3.08 6.33; Cu 1.22 2.21 -6.62; Cu -1.30 2.23 -6.63; Ta 2.74 2.19 6.42; Ta -3.85 0.43 6.37; Ta 0.45 3.94 6.32; Ta -2.82 3.05 6.31; Ta 4.00 -2.20 6.33; Cu -3.86 -2.16 -6.54; Cu 3.76 -2.18 -6.61; Ta -2.57 -3.95 6.36; Cu -0.03 -4.37 -6.64; Cu -0.03 4.40 -6.64; Cu -3.82 2.23 -6.68; Cu -2.58 -4.37 -6.57; Cu 2.50 4.42 -6.64; Cu -0.05 -1.49 -8.57; Cu 1.22 0.73 -8.61; Ta 0.08 -0.88 8.70; Cu -1.32 0.78 -8.62; Ta 1.09 1.75 8.70; Ta -2.19 0.86 8.68; Cu -2.61 -1.41 -8.52; Cu 2.45 -1.45 -8.61; Cu -0.05 2.95 -8.70; Ta 3.37 -0.02 8.68; Cu 3.69 0.75 -8.52; Ta 2.36 -2.64 8.63; Ta -1.18 3.48 8.62; Ta -0.92 -3.52 8.64; Ta -3.20 -1.78 8.71; Cu -1.34 -3.66 -8.62; Cu 2.50 2.97 -8.67; Cu 1.21 -3.62 -8.71; Cu -3.83 0.80 -8.75; Cu -2.58 2.98 -8.79; Ta 2.11 4.37 8.66; Ta -4.45 2.61 8.63; Cu 1.20 5.13 -8.72; Cu -1.31 -0.76 -10.49; Cu 0.02 1.38 -10.66; Cu 1.11 -0.76 -10.68; Cu -2.61 -5.83 -8.71; Cu 2.50 1.55 -10.69; Ta -0.55 1.33 10.99; Ta 1.76 -0.47 10.95; Cu -2.68 -2.84 -10.47; Cu -0.24 -2.99 -10.78; Ta -1.52 -1.35 11.00; Cu 3.60 -0.59 -10.63; Cu -2.41 1.58 -10.87; Ta 0.74 -3.09 10.90; Cu 2.43 -2.78 -10.77; Cu -3.71 -0.60 -10.79; Cu 1.24 3.59 -10.79; Ta 2.74 2.15 10.98; Cu -1.22 3.78 -10.85; Ta -3.85 0.41 10.93; Ta 0.46 3.96 10.93; Ta -2.83 3.04 10.89; Ta 4.02 -2.21 10.91; Ta -2.54 -3.99 10.94; Cu -5.21 1.41 -10.85; Cu -1.52 -5.16 -10.87"}, "run_times": ["relaxations with the learned potential PET-MAD, which propose the guest's sites, 3 runs (108 to 138 atoms): 166 to 272 s each on 16 vCPUs (AMD EPYC, Intel Xeon).", "r²SCAN relaxation, 18 runs (108 to 138 atoms): 95 to 1,342 s each on 8 vCPUs (AMD EPYC, AMD EPYC 9755, Intel Xeon).", "r²SCAN single point, with a search for lower electronic states, in the DFT code, 10 runs (108 to 138 atoms): 354 to 2,095 s each on 16 vCPUs (AMD EPYC, AMD EPYC 9755, Intel Xeon).", "PBEsol stresses of the perfect crystal, for its lattice, in the DFT code (1 atoms): 4 s on 16 vCPUs (AMD EPYC).", "PBEsol single point, with a search for lower electronic states, in the DFT code, 2 runs (108 atoms): 319 to 762 s each on 8 vCPUs (AMD EPYC, Intel Xeon).", "RPBE stresses of the perfect crystal, for its lattice, in the DFT code (1 atoms): 5 s on 16 vCPUs (AMD EPYC).", "RPBE single point, with a search for lower electronic states, in the DFT code, 2 runs (108 atoms): 466 to 1,022 s each on 8 vCPUs (AMD EPYC, Intel Xeon).", "r²SCAN single point, with a search for lower electronic states, in the DFT code (138 atoms): 59 s on one H200.", "PBEsol single point, with a search for lower electronic states, in the DFT code (138 atoms): 1,993 s on 16 vCPUs (Intel Xeon).", "PBEsol single point, with a search for lower electronic states, in the DFT code, 5 runs (138 to 139 atoms): 29 to 42 s each on one H100.", "RPBE single point, with a search for lower electronic states, in the DFT code (138 atoms): 3,291 s on 16 vCPUs (Intel Xeon).", "RPBE single point, with a search for lower electronic states, in the DFT code, 4 runs (138 to 139 atoms): 28 to 41 s each on one H100.", "r²SCAN relaxation (138 atoms): 17 s on one H200.", "r²SCAN relaxation, 6 runs (138 to 139 atoms): 532 to 1,409 s each on 16 vCPUs (AMD EPYC 9755, Intel Xeon).", "r²SCAN single point, with a search for lower electronic states, in the DFT code, 4 runs (138 to 139 atoms): 87 to 96 s each on one H100.", "RPBE single point, with a search for lower electronic states, in the DFT code (138 atoms): 44 s on one H200."]}